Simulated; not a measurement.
{"formula": "Sc3Au2", "space_group": "P4/mbm", "property": "orbital make-up of the electronic states", "method": {"name": "r²SCAN, with Löwdin's projections of the states", "program": "our DFT code", "known_error": "In our tests on 61 crystals, our DFT code and VASP agreed within 0.05 eV on a centre and 1 point on a share nine times in ten, but another choice of orbitals often changes a share by 10 to 60% of itself, and typically moves a centre by 0.1 eV, or by 0.3 for an early metal's d and 0.7 for a metal's p."}, "notes": ["Our DFT code projects the states on free atoms' orbitals, made orthogonal by Löwdin's method, and our own script averages over energy, so counts and shares are approximate.", "A shell's centre is the mean energy of the middle 80% of its filled states, over all its element's atoms, and its marks are the means around their 10% and 90% points. Its count includes its share of the bonds, so a formally empty shell has one too.", "Energies are from the Fermi level, and states are counted down to −12 eV, or −17 for Sc 3d. A shell may have gaps between its marks, so its centre is a mean and needn't be a level. Weight in a distant band can pull a mark far out, and the centre too.", "Densities of states are of both spins, and are converged to about 5%, except beside narrow peaks and in dips. Those at the Fermi level are averaged over about 0.1 eV, so beside a steep edge they take in its tail.", "The rest of the states lies in shells that aren't named, such as most elements' outer s, or in no orbital, as between the atoms. Most metals' empty p shells aren't projected on, so their neighbours' counts and shares take in part of that weight.", "The d shell of Sc is wide enough to take in part of the neighbours' states, so its weight in the filled states and at the Fermi level can be too high.", "These states are calculated without spin–orbit coupling, which would split Au 5d."], "caution": "The crystal's structure or ground state is in some doubt; see the notes after the results.", "structure": {"cell": {"a": 7.779, "c": 3.444}, "sites": [["Sc", "2a", 0, 0, 0], ["Sc", "4h", 0.1614, 0.6614, 0.5], ["Au", "4g", 0.3632, 0.8632, 0]], "relaxed_in": "r²SCAN", "starting_structure": "a calculated one from the Alexandria database"}, "values": {"filled_shells": {"Sc 3d": {"electrons_per_atom": 1.8, "centre_eV": -1.68, "lower_mark_eV": -5.4, "upper_mark_eV": -0.1}, "Au 5d": {"electrons_per_atom": 9.5, "centre_eV": -5.2, "lower_mark_eV": -5.9, "upper_mark_eV": -4.4}}, "states_at_the_fermi_level_per_eV_per_atom": 0.9, "mean_states_per_eV_per_atom_in_ranges_from_the_fermi_level": {"−1.5 to 0 eV": 0.7, "−0.3 to 0 eV": 1.22, "0 to 0.3 eV": 0.85, "0 to 1.5 eV": 1.16}, "shares_at_the_fermi_level_percent": {"Sc 3d": 76, "Au 5d": 3, "the rest": 21}, "states_at_the_fermi_level_per_eV_per_atom_of_its_element": {"Sc 3d": 1.14, "Au 5d": 0.06}}, "ground_state": {"method": "r²SCAN", "program": "our DFT code", "energy_above_hull_meV_per_atom": 57, "magnetic_order": "antiferromagnetic"}, "notes_on_the_results": {"notes": ["Within 1.5 eV of the Fermi level the density of states, per eV and atom and averaged over about 0.1 eV, is highest (1.75) at +1.00 eV. Within 1.5 eV of the Fermi level it is lowest (0.32) at −1.25 eV.", "The remaining notes are on the crystal's structure and ground state.", "DFT often gives a metal weak moments that the real one lacks, so this one's may not be real."]}, "run_times": {"this_property": ["Our DFT code, r²SCAN single point with density of states (10 atoms, 250 k-points, 1,539-point k-mesh for the density of states, spin-polarised): 57 s on 16 vCPUs (AMD EPYC)."]}}